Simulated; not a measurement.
{"formula": "ZrSn2Br8", "space_group": "C2/m", "property": "relaxed structure and formation energy", "method": {"name": "r²SCAN+rVV10", "program": "dft", "known_error": "On crystals of molecules or chains in our tests, it missed measured formation enthalpies by 0.07 eV per atom and volumes by 3% on average. Its competing phases and elements may have used any of our builds. Put on one zero, their energies agreed within 0.13 meV per atom in nine of ten, but about one magnetic run in fifty ended in another state."}, "notes": ["A learned potential took the relaxation's first steps, and DFT finished it. No distortion of lower symmetry was looked for, except any that an order of spins or orbitals brings, so the crystal may be unstable against one.", "The values with spin–orbit coupling rest on a further run, with no atom moved. All the others leave it out.", "The hull is built from a list of measured and predicted phases of these elements, in the same method. Most of those were relaxed by a learned potential and then loosely by DFT, which in a few left the potential's cell as it was.", "In our tests the cohesive energies of 22 transition metals missed by 0.4 eV per atom on average, and a compound carries its elements' errors in proportion.", "A label such as Br1 counts that element's sites, in the structure's order.", "Our list of phases has no other structure of this formula, so none was compared.", "The gap of a halide in r²SCAN+rVV10 is typically 25 to 35% too narrow, by our tests."], "structure": {"cell": {"a": 12.114, "b": 9.335, "c": 6.71, "beta": 109.65}, "sites": [["Zr", "2a", 0, 0, 0], ["Sn", "4i", 0.3295, 0, 0.5179], ["Br", "4i", 0.1195, 0, 0.75], ["Br", "4i", 0.4228, 0, 0.2066], ["Br", "8j", 0.1462, 0.1979, 0.2334]], "relaxed_in": "r²SCAN+rVV10", "before_relaxation": {"source": "a calculated one from the Alexandria database", "space_group": "C2/m", "cell": {"a": 12.161, "b": 10.014, "c": 7.133, "beta": 110.36}, "sites": [["Zr", "2a", 0, 0, 0], ["Sn", "4i", 0.3175, 0, 0.4818], ["Br", "4i", 0.1219, 0, 0.7685], ["Br", "4i", 0.4296, 0, 0.2183], ["Br", "8j", 0.1449, 0.1881, 0.2307]]}}, "values": {"formation_energy_eV_per_atom": -1.128, "energy_above_hull_meV_per_atom": 45, "cohesive_energy_eV_per_atom": 3.38, "band_gap_eV": 2.27, "gap_is_direct": false, "least_direct_gap_eV": 2.43, "density_g_per_cm3": 4.5, "volume_Å3_per_atom": 32.48, "magnetic_order": "none", "formation_energy_with_spin_orbit_eV_per_atom": -1.12, "band_gap_with_spin_orbit_eV": 2.23, "least_direct_gap_with_spin_orbit_eV": 2.39, "dimensions_of_bonding": 1, "is_polar": false, "nearest_neighbours_Å": {"Zr–Br": 2.56, "Sn–Br": 2.69}, "neighbours": {"Zr": "6 Br (2 at 2.56 and 4 at 2.67 Å) [ZrBr₆ octahedron]", "Sn": "7 Br at 2.69 to 3.40 Å", "Br1": "1 Zr at 2.56 Å and 1 Sn at 3.40 Å (Zr–Br–Sn 167°)", "Br2": "2 Sn at 2.69 and 2.95 Å (97° apart)", "Br3": "1 Zr at 2.67 Å and 2 Sn at 3.02 and 3.24 Å"}, "lowest_mixture_of_other_formulas": [{"formula": "SnBr2", "space_group": "Pnma", "share_of_atoms": 0.545, "formation_energy_eV_per_atom": -0.832, "structure_is_from": "the Materials Project"}, {"formula": "ZrBr4", "space_group": "P2/c", "share_of_atoms": 0.455, "formation_energy_eV_per_atom": -1.582, "structure_is_by_analogy": true}], "energy_above_that_mixture_meV_per_atom": 45}, "notes_on_the_results": {"notes": ["Through its 6 Br, Zr shares edges with 2 Sn, and corners with 6 Sn. Through its 7 Br, Sn shares edges with 1 Zr and 3 Sn, and corners with 3 Zr.", "The strongest bonds, judged by their lengths, form chains, and the shortest contact between those is Sn–Br at 3.24 Å.", "The formation energy is relative to ω-Zr (lower in r²SCAN+rVV10 than its usual form), grey Sn and solid Br₂.", "No moments survive from a start with parallel spins.", "The band gap is indirect, from Γ to the zone-boundary point k = (1, 0, −0.5). The least direct gap lies at Γ. Here k is in the reciprocal axes of the conventional cell."]}, "run_times": {"relaxation_and_ground_state": ["The learned potential PET-MAD, first guess at the structure, which DFT may not use (11 atoms): 17 s on 4 vCPUs (AMD EPYC).", "r²SCAN+rVV10 single point, 2 runs (11 atoms): 13 s (24 k-points) and 23 s (30 k-points, spin-polarised) on 4 vCPUs (Intel Xeon).", "r²SCAN+rVV10 relaxation, 2 runs (11 atoms): 11 s (120 k-points, 2 steps) and 14 s (30 k-points, 9 steps) on 16 vCPUs (Intel Xeon).", "r²SCAN+rVV10 single point with band energies, 3 runs (11 atoms, 30 k-points): from 7 s (bands at 33 k-points) to 12 s (bands at 63 k-points) on 16 vCPUs (Intel Xeon), summing to 27 s.", "r²SCAN+rVV10+SOC single point with band energies (11 atoms, 24 k-points, bands at 11 k-points): 10 s on 16 vCPUs (Intel Xeon).", "Together these used 20 vCPU-minutes."]}}